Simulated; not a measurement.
{"formula": "Na3Y2NpSe6", "space_group": "C2/m", "property": "magnetic ordering temperature, exchange couplings and magnons", "method": {"name": "r²SCAN+rVV10 fit to collinear orders' energies, with a classical Monte Carlo", "program": "The DFT code and UppASD 6.0.2", "known_error": "Our tests had too few crystals with such spins to give its error."}, "notes": ["These values belong to the calculated collinear order, which may well not be the real one, and another order would have others.", "The couplings are from the energies of collinear orders, with the relaxed crystal held. 10 runs were made, in cells of up to 24 atoms. The k-meshes have 16 to 24 points.", "The Curie–Weiss temperature is much rougher than an ordering temperature, and can have the wrong sign where couplings compete.", "With the same couplings, quantum spins S would have mean-field and Curie–Weiss temperatures (S + 1)/S times as large as these classical ones.", "The remaining notes are on the crystal's structure and ground state.", "A partly filled 5f shell has several states in r²SCAN, and a calculation can end in one that is up to 0.1 eV per atom above the lowest, with another gap and another ranking of the magnetic orders.", "The ground state's moments on neptunium are the spins alone, without the orbital moments that spin–orbit coupling brings. The real moments on neptunium, and their order, may be quite different, or they may vanish.", "r²SCAN puts the filled 5f levels of neptunium too high and the empty ones too low, so the real gap may be much wider than r²SCAN's.", "With spin–orbit coupling a gap in r²SCAN+rVV10 is usually too narrow, so it needn't be nearer the real one than the gap without.", "r²SCAN+rVV10 can choose the wrong magnetic order, or give one to a crystal that really has none."], "caution": "Some of these results are doubtful; see the notes after them.", "structure": {"cell": {"a": 7.203, "b": 12.478, "c": 7.259, "beta": 109.33}, "sites": [["Na", "2a", 0, 0, 0], ["Na", "4g", 0, 0.3344, 0], ["Y", "4h", 0, 0.1668, 0.5], ["Np", "2d", 0, 0.5, 0.5], ["Se", "4i", 0.2382, 0, 0.7349], ["Se", "8j", 0.2483, 0.33, 0.7346]], "relaxed_in": "r²SCAN+rVV10", "starting_structure": "a calculated one from the Alexandria database"}, "values": {"neel_temperature_K": null}, "ground_state": {"method": "r²SCAN+rVV10", "program": "dft", "energy_above_hull_meV_per_atom": 3, "magnetic_order": "antiferromagnetic"}, "notes_on_the_results": {"notes": ["Because of the f moments of Np, none of the figures below is given as a value.", "They are fitted to E = −Σ J e·e over pairs of unit vectors, so a positive J favours parallel spins. There are 5 couplings, out to 9.3 Å, which take in those of longer bonds. They have as many terms as there are energies, so nothing tests the fit. The spins are Np 4.0 μB, by the orders' net moments. Spin–orbit coupling is left out, and the functional describes the f moments of Np badly, so what follows may be far from the truth. One of the orders lies 8.3 meV per spin below the calculated order.", "The chief couplings in meV, each with the first atom's number of such neighbours and how their spins lie: Np–Np +1.88 (4 at 7.20 Å, opposed), −0.44 (2 at 7.20 Å, parallel), +2.01 (2 at 7.26 Å, opposed), −1.98 (2 at 8.36 Å, opposed), +0.18 (4 at 9.34 Å, parallel).", "All of one atom's couplings add up to: Np −7.77 meV. In such a sum each counts as positive where it favours this order. In the model, parallel spins lie 7.6 meV per spin below this order, with the structure held.", "Cooled in UppASD, the model ends in a spiral or canted state, 9.5 meV per spin below this order. In that state the Np–Np pairs at 7.20 Å that are opposed in this order have a mean cosine of +0.57, and the Np–Np pairs at 7.26 Å that are opposed in this order have a mean cosine of +0.87.", "In a classical Monte Carlo (UppASD) the cooled state orders at 26 K, against 41 K in mean field. That state isn't the collinear order that was calculated. The Curie–Weiss temperature is +29 K for these classical spins.", "The remaining notes are on the crystal's structure and ground state.", "The ground state's band edges weren't searched for again with spin–orbit coupling, so its gap with that may be too wide."]}, "run_times": {"this_property": ["r²SCAN+rVV10 single point, 10 runs (24 atoms, spin-polarised): from 46 s (16 k-points) to 18 min (24 k-points) on 16 vCPUs (Intel Xeon), summing to 58 min.", "UppASD, classical Heisenberg Monte Carlo temperature scan with the model's ground state (2 spins and 14 couplings per cell, supercells of some thousands of spins): 25 s on 16 vCPUs (Intel Xeon).", "Together these used 16 vCPU-hours."]}}